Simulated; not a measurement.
{"formula": "CuVS3", "space_group": "Pnma", "property": "a calculation that gave no result", "of": {"calculation": "band gap's change with temperature"}, "method": {"name": "the non-adiabatic theory of Allen, Heine and Cardona, with r²SCAN's electrons and harmonic phonons from displaced atoms in a supercell", "program": "dft"}, "notes": ["The remaining notes are on the crystal's structure and ground state.", "r²SCAN puts Cu's and Ag's filled d levels too high, so such a compound's gap is typically 0.6 to 1.1 eV too narrow, and can close."], "structure": {"cell": {"a": 9.354, "b": 3.356, "c": 11.495}, "sites": [["Cu", "4c", 0.233, 0.25, 0.2143], ["V", "4c", 0.392, 0.25, 0.8704], ["S", "4c", 0.2736, 0.25, 0.4051], ["S", "4c", 0.4234, 0.25, 0.0957], ["S", "4c", 0.4229, 0.25, 0.6832]], "relaxed_in": "r²SCAN", "starting_structure": "a calculated one from the Alexandria database"}, "ground_state": {"method": "r²SCAN", "program": "dft", "energy_above_hull_meV_per_atom": 81, "magnetic_order": "none"}, "notes_on_the_results": {"notes": ["The long polar waves need the crystal's Born charges, which couldn't be had. In r²SCAN the least direct gap is under our limit of 0.3 eV, below which the response to a field may not be converged."]}, "run_times": {"this_calculation": ["r²SCAN DFPT permittivity and Born charges with their ground state (20 atoms, 108 k-points, 441-point k-mesh for the density and further k-points of its own for the field's response): 3.3 min on 16 vCPUs (Intel Xeon).", "The learned potential PET-OMAD, relaxation, and quasi-harmonic phonons in supercells (20-atom unit cell): 5.3 min on 4 vCPUs (AMD EPYC).", "r²SCAN single point, 7 runs (20 atoms, 108 k-points): 32 to 35 s each on 4 vCPUs (Intel Xeon), summing to 3.9 min.", "r²SCAN single point with band energies, 7 runs (20 atoms, 72 k-points, bands at 87 k-points): 18 to 35 s each on 16 vCPUs (Intel Xeon), summing to 2.9 min.", "The learned potential PET-MAD, relaxation, and quasi-harmonic phonons in supercells (20-atom unit cell): 5.0 min on 4 vCPUs (AMD EPYC).", "Together these used 2.6 vCPU-hours."]}}